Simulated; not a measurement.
{"formula": "CsAlSiO4", "space_group": "Pna2_1", "property": "spin–orbit splittings at the band edges", "method": {"name": "r²SCAN with spin–orbit coupling", "program": "dft", "known_error": "In our tests on 11 semiconductors with no atom heavier than tellurium, r²SCAN's split-off energies were typically 5% under the measured ones (in Carrier and Wei, arXiv:cond-mat/0403409), while its gaps are usually too narrow, and its spin splittings have had only one test against measurement (Sakano et al., arXiv:1205.3005)."}, "notes": ["The bands, and so the gap, were made self-consistent with spin–orbit coupling, with no atom moved.", "The remaining notes are on the crystal's structure and ground state.", "The gap in r²SCAN is typically 20 to 30% too narrow, by our tests."], "structure": {"cell": {"a": 8.936, "b": 9.446, "c": 5.436}, "sites": [["Cs", "4a", -0.0007, 0.2017, 0], ["Al", "4a", 0.1834, 0.4158, 0.4912], ["Si", "4a", 0.1899, 0.5846, 0.991], ["O", "4a", 0.0098, 0.5883, 0.9908], ["O", "4a", 0.2476, 0.2438, 0.4552], ["O", "4a", 0.2517, 0.487, 0.766], ["O", "4a", 0.2519, 0.5192, 0.2484]], "relaxed_in": "r²SCAN", "starting_structure": "a calculated one from the Materials Project"}, "values": {"r²SCAN_gap_without_the_coupling_eV": 5.38, "r²SCAN_gap_with_the_coupling_eV": 5.38, "valence_top_at": "Γ", "conduction_bottom_at": "Γ", "valence_spin_splitting_meV": 0, "valence_spin_splitting_coefficient_α_eV_Å": "under 0.05", "conduction_spin_splitting_meV": 0, "conduction_spin_splitting_coefficient_α_eV_Å": "under 0.05"}, "ground_state": {"method": "r²SCAN", "program": "dft", "energy_above_hull_meV_per_atom": 0, "magnetic_order": "none"}, "notes_on_the_results": {"notes": ["Without the coupling, neither edge is a threefold level that lies clear of the other bands, so no split-off energy is given.", "Spins at the valence edge: the band's two branches lie within 1 meV of each other. Near Γ they have no splitting that is linear in k, or one with a coefficient under 0.05 eV Å. The fit gives about 0.012, which is too small to be resolved here.", "Spins at the conduction edge: the band's two branches lie within 1 meV of each other. Near Γ they have no splitting that is linear in k, or one with a coefficient under 0.05 eV Å."]}, "run_times": {"this_property": ["r²SCAN+SOC single point with band energies (28 atoms, 24 k-points, with a search for the band edges over many further k-points): 2.1 min on 16 vCPUs (AMD EPYC)."]}}